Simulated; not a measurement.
{"formula": "RbRhF6", "space_group": "R-3", "property": "relaxed structure and formation energy", "method": {"name": "r²SCAN", "program": "our DFT code", "known_error": "On oxides and halides in our tests, it missed measured formation enthalpies by 0.07 eV per atom and volumes by 1% on average. Its competing phases and elements may have used any of our builds. Put on one zero, their energies agreed within 0.13 meV per atom in nine of ten, but about one magnetic run in fifty ended in another state."}, "notes": ["A learned potential took the relaxation's first steps, and DFT finished it. No distortion of lower symmetry was looked for, except any that an order of spins or orbitals brings, so the crystal may be unstable against one.", "The hull is built from a list of measured and predicted phases of these elements, in the same method. Most of those were relaxed by a learned potential and then loosely by DFT, which in a few left the potential's cell as it was.", "In our tests the cohesive energies of 22 transition metals missed by 0.4 eV per atom on average, and a compound carries its elements' errors in proportion.", "The formation energy is relative to bcc Rb, fcc Rh and F₂ molecules.", "Our list of phases has no other structure of this formula, so none was compared.", "Its gap is called direct or indirect in the zone of the magnetic cell, which is twice as large as the crystal's primitive cell and folds its bands.", "The calculation leaves out spin–orbit coupling, which is strong on Rh, and can change or remove the moments, and with them the order and any gap.", "r²SCAN can choose the wrong magnetic order, or give one to a crystal that really has none."], "caution": "Some of these results are doubtful; see the notes after them.", "values": {"formation_energy_eV_per_atom": -2.075, "energy_above_hull_meV_per_atom": 0, "cohesive_energy_eV_per_atom": 3.51, "band_gap_eV": 0.37, "gap_is_direct": false, "least_direct_gap_eV": 0.41, "density_g_per_cm3": 4.04, "volume_Å3_per_atom": 15.55, "magnetic_order": "antiferromagnetic", "kind_of_order_is_decided_in_this_method": true, "net_moment_μB_per_formula_unit": 0.0, "dimensions_of_bonding": 3, "is_polar": false, "nearest_neighbours_Å": {"Rh–F": 1.87, "Rb–F": 2.94}, "neighbours": {"Rb": "12 F (6 at 2.94 and 6 at 3.07 Å) [RbF₁₂ cuboctahedron]", "Rh": "6 F at 1.87 Å [RhF₆ octahedron]", "F": "1 Rh at 1.87 Å and 2 Rb at 2.94 and 3.07 Å"}, "shortest_distances_of_other_pairs_Å": {"Rb–Rh": 3.76}, "lowest_mixture_of_other_formulas": [{"formula": "Rb2RhF6", "space_group": "P-3m1", "share_of_atoms": 0.562, "formation_energy_eV_per_atom": -2.463, "structure_is_from": "the Materials Project"}, {"formula": "RhF6", "space_group": "Pnma", "share_of_atoms": 0.438, "formation_energy_eV_per_atom": -1.424, "structure_is_from": "the Materials Project"}], "energy_above_that_mixture_meV_per_atom": -66}, "structure": {"cell": {"a": 7.571, "c": 7.517}, "sites": [["Rb", "3a", 0, 0, 0], ["Rh", "3b", 0, 0, 0.5], ["F", "18f", 0.0567, 0.223, 0.6446]], "relaxed_in": "r²SCAN", "before_relaxation": {"source": "a guess, made by putting other elements into another crystal's structure, and relaxing or resizing it with learned potentials", "space_group": "R-3", "cell": {"a": 7.559, "c": 7.39}, "sites": [["Rb", "3a", 0, 0, 0], ["Rh", "3b", 0, 0, 0.5], ["F", "18f", 0.0707, 0.2263, 0.6492]]}}, "repeats": [{"of": "relaxation and ground state", "report": ["VASP relaxed RbRhF₆ again in r²SCAN, from our DFT code's structure but with its own starting spins, with VASP's own PAW files and energies of the elements. Our DFT code's values are in brackets.", "It has space group R-3, with a = 7.580 Å (7.571 Å), c = 7.503 Å (7.517 Å), and no atom shifted by more than 0.009 Å within the cell.", "Formation energy: −2.088 eV per atom (−2.075).", "Volume: 15.55 Å³ per atom (15.55).", "Gap: 0.22 eV (0.37).", "Net moment: 2.00 μB per formula unit (0.00).", "Largest site moment: 1.02 μB (1.01).", "Magnetism: undecided, since the lowest states are too close to rank with confidence. One has opposed spins and no net moment, and the results here are for another, which is ferromagnetic, with a net moment of 2.00 μB per formula unit (μ₀M = 0.187 T). The moments within atomic spheres, whose radii are about 0.4 of each atom's shortest bond and so grow with it, are Rh 1.02, F 0.11 μB.", "No state is clearly lower than this one, of those found from six collinear starts. On the structure relaxed from parallel spins, rougher runs with fewer k-points give the states these energies in meV per Rh, by the share of Rh–Rh pairs that are opposed: half at 5.04 Å, −3.2; parallel, 0; all at 5.04 Å, +1.8; 2/3 at 5.04 Å, +5.3. With the full k-points, and relaxed only where that promised a gain, the best other state (all at 5.04 Å) lies 1.8 meV per Rh lower. That is within these runs' error, and here parallel spins are shown. The gap depends on the order: in r²SCAN and on the same k-points, the other state, with opposed spins and no net moment, has a gap that is 0.20 eV wider. The list leaves out further states, from +7.5 up."], "run_times": {"this_calculation": ["The learned potential PET-OMat, finite-difference Hessian to precondition DFT's relaxation (8 atoms): 6 s on 4 vCPUs (AMD EPYC)."]}}], "notes_on_the_results": {"notes": ["In its magnetic order, a distortion strains the crystal by up to 1.1% and shifts atoms by up to 0.03 Å, which is averaged out in the structure that is given.", "Without a U, the gap in r²SCAN of a compound with moments on an open d shell can be several times too narrow."]}, "run_times": {"relaxation_and_ground_state": ["The learned potential PET-MAD, first guess at the structure, which DFT may not use (8 atoms): 20 s on 4 vCPUs (AMD EPYC).", "Our DFT code, r²SCAN single point, 7 runs: from 9 s (8 atoms, 81 k-points, spin-polarised) to 24 s (16 atoms, 80 k-points, spin-polarised, light settings) on 4 vCPUs (Intel Xeon), summing to 1.8 min.", "Our DFT code, r²SCAN single point, 7 runs (spin-polarised): from 5 s (16 atoms, 80 k-points, light settings) to 34 s (16 atoms, 216 k-points) on 16 vCPUs, summing to 1.7 min.", "Our DFT code, r²SCAN relaxation, 2 runs (spin-polarised): 13 s (8 atoms, 160 k-points, 7 steps) and 50 s (16 atoms, 80 k-points, 12 steps) on 16 vCPUs (Intel Xeon).", "Our DFT code, r²SCAN single point with band energies, 2 runs (16 atoms, 216 k-points, spin-polarised): 18 s (bands at 67 k-points) and 26 s (bands at 280 k-points) on 16 vCPUs (AMD EPYC).", "Together these used 65 vCPU-minutes."]}}